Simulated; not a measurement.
{"formula": "Ni3O2(BO3)", "space_group": "P2/m", "property": "Bader charges", "method": {"name": "r²SCAN+U (U = 2.4 eV on Ni), with Bader's analysis of the density", "program": "our DFT code", "known_error": "In our tests on over 100 crystals, our DFT code's and VASP's mean charges of an element differed by 0.01 e in the median, and by about 0.3 e at most, in perchlorates, where our DFT code's match a calculation with all the electrons."}, "notes": ["Sites are numbered by element in the order of the structure's list, and are given only where an element's atoms differ by 0.05 e or more.", "A Bader charge is not an oxidation state: in a salt it's usually smaller, and in an alloy it also counts how the atoms share the space.", "Our own script averages the atoms' charges, and gives any maximum of the density on a bond between two like atoms of a non-metal or metalloid to those atoms.", "Electrons between the atoms, as in an electride, count as an atom's unless the density has a maximum there.", "The remaining notes are on the crystal's structure and ground state.", "r²SCAN+U can choose the wrong magnetic order, or give one to a crystal that really has none."], "caution": "The crystal's structure or ground state is in some doubt; see the notes after the results.", "structure": {"cell": {"a": 5.309, "b": 2.953, "c": 10.512, "beta": 95.16}, "sites": [["Ni", "1a", 0, 0, 0], ["Ni", "1c", 0, 0, 0.5], ["Ni", "1d", 0.5, 0, 0], ["Ni", "1h", 0.5, 0.5, 0.5], ["Ni", "2n", 0.2099, 0.5, 0.7766], ["B", "2m", 0.2962, 0, 0.2623], ["O", "2m", 0.0596, 0, 0.1973], ["O", "2m", 0.3154, 0, 0.3936], ["O", "2m", 0.4881, 0, 0.801], ["O", "2n", 0.1766, 0.5, 0.5881], ["O", "2n", 0.2448, 0.5, 0.97]], "relaxed_in": "r²SCAN+U (U = 2.4 eV on Ni)", "starting_structure": "a guess, made by putting other elements into another crystal's structure, and relaxing or resizing it with learned potentials"}, "values": {"mean_charges_e": {"Ni": 1.39, "B": 2.41, "O": -1.32}, "charges_of_unlike_sites_e": {"Ni1": 1.38, "Ni2": 1.46, "Ni3": 1.38, "Ni4": 1.39, "Ni5": 1.38, "O1": -1.47, "O2": -1.45, "O3": -1.47, "O4": -1.05, "O5": -1.16}, "mean_basin_volumes_Å3": {"Ni": 8.2, "B": 1.5, "O": 11.2}}, "ground_state": {"method": "r²SCAN+U", "program": "our DFT code", "energy_above_hull_meV_per_atom": 0, "magnetic_order": "ferromagnetic", "kind_of_order_is_decided_in_this_method": false}, "notes_on_the_results": {"notes": ["The remaining notes are on the crystal's structure and ground state.", "The magnetic order is undecided, since the lowest states are too close to rank with confidence.", "The crystal comes out as a metal with its U, which suits insulators: a U favours moments, and an order of charges or orbitals that would open a gap can be missed."]}, "run_times": {"this_property": ["Our DFT code, r²SCAN+U single point with Bader charges (18 atoms, 560 k-points, spin-polarised): 95 s on 16 vCPUs (AMD EPYC)."]}}